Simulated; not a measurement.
{"formula": "CuZn", "space_group": "Pm-3m", "property": "dilute substitutional solute", "of": {"solute": "S"}, "method": {"name": "r²SCAN supercell, relaxed in a fixed cell and corrected for its strain", "program": "dft", "known_error": "In pure non-magnetic metals, plain r²SCAN missed 22 measured heats of solution by 0.13 eV on average and up to 0.5, 32 changes of volume by 0.6 Å³ and up to 3.8, with transition metals' the worst, and 18 bindings with a vacancy by 0.07 eV and up to 0.2, and all three heats at saturation were 0.3 to 0.7 eV too high; no compound was checked."}, "notes": ["One atom of S took the place of one of Zn or Cu in a supercell of 64 atoms that repeats every 10.1 Å, and the atoms were relaxed in the fixed cell. Each of two unlike sites was calculated."], "caution": "The crystal's structure or ground state is in some doubt; see the notes after the results.", "values": {"replaces": "Zn", "heat_of_solution_from_its_element_eV": 1.08, "chemical_potential_of_the_replaced_atom_for_that_heat_from_its_element_eV": -0.18, "heat_of_solution_at_saturation_eV": 2.87, "change_of_volume_Å3_per_solute_atom": 3.7, "strongest_binding_with_a_neighbouring_vacancy_that_is_not_rare_at_that_chemical_potential_eV": 0.29, "that_vacancy_is_of": "Cu"}, "structure": {"cell": {"a": 2.919}, "sites": [["Cu", "1a", 0, 0, 0], ["Zn", "1b", 0.5, 0.5, 0.5]], "relaxed_in": "r²SCAN", "starting_structure": "a measured one from the Crystallography Open Database"}, "ground_state": {"method": "r²SCAN", "program": "dft", "energy_above_hull_meV_per_atom": 2, "magnetic_order": "none"}, "notes_on_the_results": {"notes": ["Its heat of solution on Zn is 1.08 eV, counted from orthorhombic S₈ (space group Fddd). That is for the growth of the host that favours the solute most, with a chemical potential, counted from the element at 0 K, of −0.18 eV for Zn, in equilibrium with solid Cu₅Zn₈ from the Materials Project and solid Cu₃Zn (structure by analogy). The heat would be 1.30 eV on Cu, in the growth that favours each. At saturation the heat on Zn is 2.87 eV, with chemical potentials, counted from the elements at 0 K, of −1.78 eV for S and −0.18 eV for Zn, in equilibrium with solid Cu₅Zn₈ from the Materials Project, solid Cu₃Zn (structure by analogy) and solid ZnS from the Materials Project. That heat depends on how stable solid Cu₃Zn really is, for which only a predicted structure was used. The higher the heat at saturation, the less dissolves.", "With the S on Zn, relaxing moves the nearest atoms: 8 Cu by 0.04 Å inwards; 6 Zn by 0.13 Å outwards. The S stays on the site, and as nearest neighbours has 8 Cu at 2.48 Å and 6 Zn at 3.05 Å. By the cell's stress and the host's bulk modulus, each atom of S would swell the crystal by 3.7 Å³, or 30% of a mean atom's volume. This state has no moments, and no run started with one on the solute.", "On Cu the S would change the volume by +7.8 Å³, and has 8 Zn at 2.57 Å and 6 Cu at 3.03 Å.", "Its binding energy with a vacancy of Cu at 2.53 Å is 0.29 eV, so they attract. There the S, which is on Zn, moves 0.53 Å towards the empty site, which is 21% of the way. With other neighbours it is 0.42 eV for Zn at 2.92 Å. Each is counted from the solute and the vacancy in cells of their own, with every cell corrected for its strain. A lone vacancy takes 0.34 eV on Cu and 1.03 eV on Zn, in the growth for which the heat of solution is given. A kind that takes over 0.3 eV more than the cheapest is rare, and its binding doesn't count.", "No site between the atoms was calculated. Each cell was relaxed again after the S, or a lone vacancy's neighbour, had been pushed 0.3 Å off its place, so that no symmetry could hold it. That relaxation gained 0.07 eV for the lone S on Cu, but a later run or check failed there, so the results above leave that out. A lower form may still have been missed. Zero-point motion and the entropy of vibrations are left out.", "The remaining notes are on the crystal's structure and ground state.", "Learned potentials relaxed some other structures of this formula and put them higher, and DFT didn't calculate them, so one may still be lower."]}, "run_times": {"this_property": ["Choice of a supercell: 2 s on 16 vCPUs (Intel Xeon).", "r²SCAN single point, 3 runs (2 atoms, 6,912 k-points): 4 to 6 s each on 4 vCPUs (AMD EPYC), summing to 14 s.", "r²SCAN single point, 14 runs: from 16 s (63 atoms, 3×3×3 k-mesh, spin-polarised) to 5.7 min (64 atoms, 6×6×6 k-mesh) on 16 vCPUs, summing to 17 min.", "r²SCAN relaxation in a fixed cell, 19 runs (3×3×3 k-mesh): from 14 s (64 atoms, 4 steps) to 2.9 min (63 atoms, 5 steps) on 16 vCPUs, summing to 21 min.", "Together these used 10 vCPU-hours.", "Its runs, timed or not, include those on the perfect crystal, but not any shared ones behind its elements' energies and its competing phases."]}}